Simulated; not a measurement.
{"series": "Exchange of X in SiCl3X with H2O, in the gas", "what_changes": "the ligand X", "about": "These values are gathered from the members' own records, and the series may have further members that aren't given here. A pair of members is compared in the methods that have both. The methods disagree on it if two put it in opposite orders, each by more than any stated margin, and it's otherwise too close to tell if one is within that margin. Signs are counted likewise. A percentage is null where the mean size is within the margin. Agreement between methods doesn't show that they're right.", "quantities": [{"quantity": "the reaction's enthalpy at 298 K, in kJ/mol", "methods_and_checks": ["Single points, in Gaussian bases, on PBE0-D3(BJ) structures, with shared vibrational and spin–orbit terms. CCSD(T) is in a triple-zeta basis, with MP2's correction to quadruple zeta. A member may never have been made. The check that follows covers only the members that are marked as within it. On 30 measured exchange enthalpies (nearly all the mean, per ligand, of replacing all of a centre's halides, methyls or hydrides with HF or water), ωB97M-V is off by a mean of 5 kJ/mol (11%), and passes the marks that were set beforehand."], "members": [{"member": "SiHCl3 (X = H)", "note": "It's within the check.", "ωB97M-V": -94.9, "PBE0-D3(BJ)": -86.8, "r²SCAN-D4": -100.4, "ωB97M(2)": -93.9, "CCSD(T)": -95.0}, {"member": "SiMeCl3 (X = Me)", "note": "It's within the check.", "ωB97M-V": -88.9, "PBE0-D3(BJ)": -82.1, "r²SCAN-D4": -93.5, "ωB97M(2)": -89.6, "CCSD(T)": -91.2}, {"member": "Si(nPr)Cl3 (X = nPr, propyl)", "note": "It's within the check.", "ωB97M-V": -86.0, "PBE0-D3(BJ)": -79.1, "r²SCAN-D4": -91.1, "ωB97M(2)": -86.0, "CCSD(T)": -87.5}, {"member": "Si(SiCl3)Cl3 (X = SiCl3, trichlorosilyl)", "ωB97M-V": -113.7, "PBE0-D3(BJ)": -91.8, "r²SCAN-D4": -108.3, "ωB97M(2)": -113.3, "CCSD(T)": -112.1}, {"member": "SiCl4 (X = Cl)", "note": "It's within the check.", "ωB97M-V": -20.3, "PBE0-D3(BJ)": -14.8, "r²SCAN-D4": -21.3, "ωB97M(2)": -21.2, "CCSD(T)": -22.4}], "agreement": {"margin": 4.0, "all methods": {"on_each_member's_sign": {"agree": 5, "disagree": 0}, "on_each_pair's_order": {"agree": 8, "disagree": 0, "too_close_to_tell": 2}}, "PBE0-D3(BJ) against ωB97M-V": {"on_each_member's_sign": {"agree": 5, "disagree": 0}, "on_each_pair's_order": {"agree": 9, "disagree": 0, "too_close_to_tell": 1}, "mean_difference": 9.84, "mean_absolute_difference_as_percent_of_the_mean_size": 12.2, "mean_absolute_difference_in_changes_between_members_as_percent_of_their_mean_size": 17.4}, "r²SCAN-D4 against ωB97M-V": {"on_each_member's_sign": {"agree": 5, "disagree": 0}, "on_each_pair's_order": {"agree": 9, "disagree": 0, "too_close_to_tell": 1}, "mean_difference": -2.16, "mean_absolute_difference_as_percent_of_the_mean_size": 5.3, "mean_absolute_difference_in_changes_between_members_as_percent_of_their_mean_size": 13.2}, "ωB97M(2) against ωB97M-V": {"on_each_member's_sign": {"agree": 5, "disagree": 0}, "on_each_pair's_order": {"agree": 9, "disagree": 0, "too_close_to_tell": 1}, "mean_difference": -0.04, "mean_absolute_difference_as_percent_of_the_mean_size": 0.7, "mean_absolute_difference_in_changes_between_members_as_percent_of_their_mean_size": 2.5}, "CCSD(T) against ωB97M-V": {"on_each_member's_sign": {"agree": 5, "disagree": 0}, "on_each_pair's_order": {"agree": 8, "disagree": 0, "too_close_to_tell": 2}, "mean_difference": -0.88, "mean_absolute_difference_as_percent_of_the_mean_size": 1.9, "mean_absolute_difference_in_changes_between_members_as_percent_of_their_mean_size": 5.0}}}, {"quantity": "the saddle point's enthalpy over the separate reactants at 298 K, in kJ/mol", "methods_and_checks": ["Single points, in Gaussian bases, on PBE0-D3(BJ) structures, with shared vibrational and spin–orbit terms. CCSD(T) is in a triple-zeta basis, with MP2's correction to quadruple zeta. A member may never have been made. The check that follows covers only the members that are marked as within it. A check on 9 measured activation energies (of β-hydride elimination from alkyls of B, Al and Ga, and of the decay of SiH4, Si2H6 and GeH4) missed its marks, as only 5 gave a saddle in PBE0. With ωB97M-V added for such saddles, 9 of the same cases give one, and ωB97M-V is off by a mean of 10 kJ/mol (6.3%), and most on Si2H6, whose saddle lies under its products. Its changes between like molecules are 83% off, and too few are clear for a verdict. Any complex of the two reactants isn't calculated here. Where a Lewis acid meets a base such as NH3 or H2O, the barrier from their complex can be higher by 100 kJ/mol or more."], "members": [{"member": "SiHCl3 (X = H)", "ωB97M-V": 139.4, "PBE0-D3(BJ)": 130.5, "r²SCAN-D4": 124.5, "ωB97M(2)": 146.6, "CCSD(T)": 150.3}, {"member": "SiMeCl3 (X = Me)", "ωB97M-V": 185.1, "PBE0-D3(BJ)": 176.5, "r²SCAN-D4": 171.0, "ωB97M(2)": 193.5, "CCSD(T)": 195.1}, {"member": "Si(nPr)Cl3 (X = nPr, propyl)", "ωB97M-V": 187.5, "PBE0-D3(BJ)": 178.8, "r²SCAN-D4": 172.6, "ωB97M(2)": 195.4, "CCSD(T)": 196.7}, {"member": "Si(SiCl3)Cl3 (X = SiCl3, trichlorosilyl)", "ωB97M-V": 143.6, "PBE0-D3(BJ)": 141.6, "r²SCAN-D4": 136.2, "ωB97M(2)": 154.0, "CCSD(T)": 159.6}, {"member": "SiCl4 (X = Cl)", "ωB97M-V": 86.3, "PBE0-D3(BJ)": 81.1, "r²SCAN-D4": 76.5, "ωB97M(2)": 93.2, "CCSD(T)": 95.9}], "agreement": {"margin": 4.0, "all methods": {"on_each_member's_sign": {"agree": 5, "disagree": 0}, "on_each_pair's_order": {"agree": 9, "disagree": 0, "too_close_to_tell": 1}}, "PBE0-D3(BJ) against ωB97M-V": {"on_each_member's_sign": {"agree": 5, "disagree": 0}, "on_each_pair's_order": {"agree": 9, "disagree": 0, "too_close_to_tell": 1}, "mean_difference": -6.68, "mean_absolute_difference_as_percent_of_the_mean_size": 4.5, "mean_absolute_difference_in_changes_between_members_as_percent_of_their_mean_size": 7.0}, "r²SCAN-D4 against ωB97M-V": {"on_each_member's_sign": {"agree": 5, "disagree": 0}, "on_each_pair's_order": {"agree": 9, "disagree": 0, "too_close_to_tell": 1}, "mean_difference": -12.2, "mean_absolute_difference_as_percent_of_the_mean_size": 8.2, "mean_absolute_difference_in_changes_between_members_as_percent_of_their_mean_size": 8.1}, "ωB97M(2) against ωB97M-V": {"on_each_member's_sign": {"agree": 5, "disagree": 0}, "on_each_pair's_order": {"agree": 9, "disagree": 0, "too_close_to_tell": 1}, "mean_difference": 8.16, "mean_absolute_difference_as_percent_of_the_mean_size": 5.5, "mean_absolute_difference_in_changes_between_members_as_percent_of_their_mean_size": 3.3}, "CCSD(T) against ωB97M-V": {"on_each_member's_sign": {"agree": 5, "disagree": 0}, "on_each_pair's_order": {"agree": 9, "disagree": 0, "too_close_to_tell": 1}, "mean_difference": 11.1, "mean_absolute_difference_as_percent_of_the_mean_size": 7.5, "mean_absolute_difference_in_changes_between_members_as_percent_of_their_mean_size": 6.0}}}]}